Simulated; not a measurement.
{"formula": "CsGaUO2(PO4)2", "space_group": "P-1", "property": "Bader charges", "method": {"name": "r²SCAN, with Bader's analysis of the density", "program": "our DFT code", "known_error": "In our tests on over 100 crystals, our DFT code's and VASP's mean charges of an element differed by 0.01 e in the median, and by about 0.3 e at most, in perchlorates, where our DFT code's match a calculation with all the electrons."}, "notes": ["Sites are numbered by element in the order of the structure's list, and are given only where an element's atoms differ by 0.05 e or more.", "A Bader charge is not an oxidation state: in a salt it's usually smaller, and in an alloy it also counts how the atoms share the space.", "Our own script averages the atoms' charges, and gives any maximum of the density on a bond between two like atoms of a non-metal or metalloid to those atoms.", "The values leave out spin–orbit coupling.", "The remaining notes are on the crystal's structure and ground state.", "Where empty 5f levels set the gap, that in r²SCAN can be far narrower than a hybrid functional's, and we haven't tested it against measurement.", "With spin–orbit coupling a gap in r²SCAN is usually too narrow, so it needn't be nearer the real one than the gap without."], "structure": {"cell": {"a": 7.834, "b": 8.564, "c": 9.016, "alpha": 66.18, "beta": 70.22, "gamma": 83.58}, "sites": [["Cs", "2i", 0.1642, 0.1931, 0.4884], ["Ga", "2i", 0.2544, 0.9209, 0.012], ["U", "2i", 0.2848, 0.579, 0.6653], ["P", "2i", 0.027, 0.2356, 0.0566], ["P", "2i", 0.4578, 0.8266, 0.2833], ["O", "2i", 0.055, 0.7301, 0.7803], ["O", "2i", 0.0953, 0.0497, 0.1139], ["O", "2i", 0.1195, 0.7532, 0.027], ["O", "2i", 0.1319, 0.509, 0.5942], ["O", "2i", 0.1818, 0.3615, 0.9279], ["O", "2i", 0.2981, 0.8562, 0.4217], ["O", "2i", 0.3863, 0.0398, 0.7878], ["O", "2i", 0.41, 0.824, 0.1325], ["O", "2i", 0.4443, 0.6538, 0.7253], ["O", "2i", 0.4752, 0.3507, 0.6231]], "relaxed_in": "r²SCAN", "starting_structure": "a measured one from the Crystallography Open Database"}, "values": {"mean_charges_e": {"Cs": 0.93, "Ga": 2.06, "U": 3.11, "P": 3.89, "O": -1.39}, "charges_of_unlike_sites_e": {"O1": -1.5, "O2": -1.51, "O3": -1.49, "O4": -0.94, "O5": -1.49, "O6": -1.52, "O7": -1.5, "O8": -1.51, "O9": -0.93, "O10": -1.5}, "mean_basin_volumes_Å3": {"Cs": 37.9, "Ga": 8.7, "U": 14.5, "P": 2.8, "O": 17.3}}, "ground_state": {"method": "r²SCAN", "program": "our DFT code", "energy_above_hull_meV_per_atom": 0, "magnetic_order": "none"}, "notes_on_the_results": {"notes": ["The basins leave out 8% of the cell, where the density is under 0.001 electrons per bohr³."]}, "run_times": {"this_property": ["Our DFT code, r²SCAN single point with Bader charges (30 atoms, 80 k-points): 48 s on 16 vCPUs (AMD EPYC)."]}}